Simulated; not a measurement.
{"formula": "Pt12Sn3Bi", "space_group": "P4/mmm", "property": "orbital make-up of the electronic states", "method": {"name": "r²SCAN, with Löwdin's projections of the states", "program": "our DFT code", "known_error": "In our tests on 61 crystals, our DFT code and VASP agreed within 0.05 eV on a centre and 1 point on a share nine times in ten, but another choice of orbitals often changes a share by 10 to 60% of itself, and typically moves a centre by 0.1 eV, or by 0.3 for an early metal's d and 0.7 for a metal's p."}, "notes": ["Our DFT code projects the states on free atoms' orbitals, made orthogonal by Löwdin's method, and our own script averages over energy, so counts and shares are approximate.", "A shell's centre is the mean energy of the middle 80% of its filled states, over all its element's atoms, and its marks are the means around their 10% and 90% points. Its count includes its share of the bonds, so a formally empty shell has one too.", "Energies are from the Fermi level, and states are counted down to −12 eV, or −17 for Sn 5s, Sn 5p, Bi 6s and Bi 6p. A shell may have gaps between its marks, so its centre is a mean and needn't be a level. Weight in a distant band can pull a mark far out, and the centre too.", "Densities of states are of both spins, and are converged to about 5%, except beside narrow peaks and in dips. Those at the Fermi level are averaged over about 0.1 eV, so beside a steep edge they take in its tail.", "The rest of the states lies in shells that aren't named, such as most elements' outer s, or in no orbital, as between the atoms. Most metals' empty p shells aren't projected on, so their neighbours' counts and shares take in part of that weight.", "These states are calculated without spin–orbit coupling, which would split Bi 6p, Pt 5d and Sn 5p."], "structure": {"cell": {"a": 4.056, "c": 16.194}, "sites": [["Pt", "1a", 0, 0, 0], ["Pt", "1b", 0, 0, 0.5], ["Pt", "2g", 0, 0, 0.2471], ["Pt", "4i", 0, 0.5, 0.1235], ["Pt", "4i", 0, 0.5, 0.3679], ["Sn", "1c", 0.5, 0.5, 0], ["Sn", "2h", 0.5, 0.5, 0.245], ["Bi", "1d", 0.5, 0.5, 0.5]], "relaxed_in": "r²SCAN", "starting_structure": "a calculated one from the Alexandria database"}, "values": {"filled_shells": {"Pt 5d": {"electrons_per_atom": 9.1, "centre_eV": -3.56, "lower_mark_eV": -6.0, "upper_mark_eV": -1.4}, "Sn 5s": {"electrons_per_atom": 1.4, "centre_eV": -8.55, "lower_mark_eV": -10.9, "upper_mark_eV": -1.5}, "Sn 5p": {"electrons_per_atom": 2.5, "centre_eV": -5.65, "lower_mark_eV": -7.9, "upper_mark_eV": -2.6}, "Bi 6s": {"electrons_per_atom": 1.8, "centre_eV": -11.72, "lower_mark_eV": -13.5, "upper_mark_eV": -2.6}, "Bi 6p": {"electrons_per_atom": 2.9, "centre_eV": -5.78, "lower_mark_eV": -7.8, "upper_mark_eV": -2.4}}, "states_at_the_fermi_level_per_eV_per_atom": 0.27, "mean_states_per_eV_per_atom_in_ranges_from_the_fermi_level": {"−1.5 to 0 eV": 0.54, "−0.3 to 0 eV": 0.36, "0 to 0.3 eV": 0.33, "0 to 1.5 eV": 0.48}, "shares_at_the_fermi_level_percent": {"Pt 5d": 71, "Sn 5p": 9, "Bi 6p": 9, "Bi 6s": 2, "Sn 5s": 1, "the rest": 7}, "states_at_the_fermi_level_per_eV_per_atom_of_its_element": {"Pt 5d": 0.26, "Sn 5s": 0.013, "Sn 5p": 0.14, "Bi 6s": 0.095, "Bi 6p": 0.4}}, "ground_state": {"method": "r²SCAN", "program": "our DFT code", "energy_above_hull_meV_per_atom": 49, "magnetic_order": "none"}, "notes_on_the_results": {"notes": ["Within 1.5 eV of the Fermi level the density of states, per eV and atom and averaged over about 0.1 eV, is highest (1.15) at the lower end of that range. Within 1.5 eV of the Fermi level it is lowest (0.26) at +0.05 eV."]}, "run_times": {"this_property": ["Our DFT code, r²SCAN single point with density of states (16 atoms, 243 k-points, 1,024-point k-mesh for the density of states): 82 s on 16 vCPUs (Intel Xeon)."]}}